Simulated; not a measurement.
{"formula": "C10H20N4O6", "space_group": "P2_1/c", "property": "Bader charges", "method": {"name": "r²SCAN+rVV10, with Bader's analysis of the density", "program": "our DFT code", "known_error": "In our tests on over 100 crystals, our DFT code's and VASP's mean charges of an element differed by 0.01 e in the median, and by about 0.3 e at most, in perchlorates, where our DFT code's match a calculation with all the electrons."}, "notes": ["Sites are numbered by element in the order of the structure's list, and are given only where an element's atoms differ by 0.05 e or more.", "A Bader charge is not an oxidation state: in a salt it's usually smaller, and in an alloy it also counts how the atoms share the space.", "Our own script averages the atoms' charges, and gives any maximum of the density on a bond between two like atoms of a non-metal or metalloid to those atoms.", "The remaining notes are on the crystal's structure and ground state.", "In a crystal of molecules, the gap in r²SCAN+rVV10 was typically 35 to 45% narrower than by G₀W₀ in our tests."], "caution": "The crystal's structure or ground state is in some doubt; see the notes after the results.", "structure": {"cell": {"a": 5.861, "b": 19.598, "c": 7.344, "beta": 129.79}, "sites": [["C", "4e", 0.0325, 0.0211, 0.0848], ["C", "4e", -0.0747, 0.643, 0.7277], ["C", "4e", 0.2696, 0.2295, 1.0767], ["C", "4e", 0.3334, 0.05, 0.2609], ["C", "4e", 0.6133, 0.165, 1.0551], ["H", "4e", -0.0521, 0.7241, 0.4721], ["H", "4e", 0.0643, 0.5661, 0.9591], ["H", "4e", 0.135, 0.536, 0.4027], ["H", "4e", 0.29, 0.2194, 0.5281], ["H", "4e", 0.4404, 0.2232, 0.2679], ["H", "4e", 0.3176, 0.069, 0.7565], ["H", "4e", 0.2642, 0.7128, 0.3684], ["H", "4e", 0.553, 0.1212, 0.5061], ["H", "4e", 0.2771, 0.6262, 0.3057], ["H", "4e", 0.6208, 0.1502, 0.9158], ["O", "4e", 0.3404, 0.1001, 0.3815], ["O", "4e", 0.1857, 0.6606, 0.816], ["O", "4e", 0.4489, 0.5282, 0.2117], ["N", "4e", 0.1194, 0.0913, 0.6783], ["N", "4e", 0.3104, 0.1771, 0.9601]], "relaxed_in": "r²SCAN+rVV10", "starting_structure": "a measured one from the Crystallography Open Database"}, "values": {"mean_charges_e": {"C": 0.86, "H": 0.21, "O": -1.26, "N": -1.3}, "charges_of_unlike_sites_e": {"C1": -0.02, "C2": 2.0, "C3": 0.34, "C4": 1.69, "C5": 0.32, "H1": 0.07, "H2": 0.49, "H3": 0.1, "H4": 0.04, "H5": 0.05, "H6": 0.47, "H7": 0.07, "H8": 0.66, "H9": 0.05, "H10": 0.05}, "mean_basin_volumes_Å3": {"C": 7.5, "H": 4.9, "O": 16.5, "N": 13.2}}, "ground_state": {"method": "r²SCAN+rVV10", "program": "our DFT code", "energy_above_hull_meV_per_atom": 135, "magnetic_order": "none"}, "notes_on_the_results": {"notes": ["The remaining notes are on the crystal's structure and ground state.", "The crystal's relaxation moved far from the starting structure.", "Its volume ends 8% smaller and its cell's c ends 9% shorter than in the measured structure from which it began. The calculation leaves out thermal and zero-point expansion."]}, "run_times": {"this_property": ["Our DFT code, r²SCAN+rVV10 single point with Bader charges (80 atoms, 60 k-points): 63 s on 16 vCPUs (Intel Xeon)."]}}